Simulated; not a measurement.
{"formula": "C12H12ClNO3", "space_group": "P-1", "property": "spin–orbit splittings at the band edges", "method": {"name": "r²SCAN with spin–orbit coupling", "program": "dft", "known_error": "In our tests on 11 semiconductors with no atom heavier than tellurium, r²SCAN's split-off energies were typically 5% under the measured ones (in Carrier and Wei, arXiv:cond-mat/0403409), while its gaps are usually too narrow, and its spin splittings have had only one test against measurement (Sakano et al., arXiv:1205.3005)."}, "notes": ["The bands, and so the gap, were made self-consistent with spin–orbit coupling, with no atom moved.", "The crystal has an inversion, which with time reversal keeps every level twofold, so no band's spins are split.", "Coordinates of k are in the reciprocal axes of the conventional cell.", "The remaining notes are on the crystal's structure and ground state.", "In a crystal of molecules, the gap in r²SCAN+rVV10 was typically 35 to 45% narrower than by G₀W₀ in our tests."], "values": {"r²SCAN_gap_without_the_coupling_eV": 2.74, "r²SCAN_gap_with_the_coupling_eV": 2.74, "valence_top_at": "zone-boundary point k = (0, 0.5, −0.5)", "conduction_bottom_at": "zone-boundary point k = (0, 0.5, −0.5)", "valence_spin_splitting_meV": 0, "valence_spin_splitting_coefficient_α_eV_Å": 0, "conduction_spin_splitting_meV": 0, "conduction_spin_splitting_coefficient_α_eV_Å": 0}, "structure": {"cell": {"a": 6.141, "b": 6.883, "c": 14.126, "alpha": 106.61, "beta": 92.55, "gamma": 102.85}, "sites": [["C", "2i", -0.006, 0.2405, 0.1589], ["C", "2i", 0.0907, 0.7628, 0.9403], ["C", "2i", 0.0732, 0.7648, 0.5031], ["C", "2i", 0.1212, 0.2708, 0.6873], ["C", "2i", 0.1336, 0.776, 0.7672], ["C", "2i", 0.1117, 0.7942, 0.3377], ["C", "2i", 0.1603, 0.3029, 0.5219], ["C", "2i", 0.1892, 0.791, 0.6016], ["C", "2i", 0.2073, 0.8111, 0.4313], ["C", "2i", 0.228, 0.2819, 0.7864], ["C", "2i", 0.2544, 0.3217, 0.6159], ["C", "2i", 0.4058, 0.7571, 0.0395], ["H", "2i", 0.1061, 0.2212, 0.831], ["H", "2i", 0.1158, 0.2484, 0.3385], ["H", "2i", 0.219, 0.8362, 0.284], ["H", "2i", 0.2733, 0.3426, 0.4697], ["H", "2i", 0.3136, 0.7972, 0.7789], ["H", "2i", 0.3125, 0.4427, 0.829], ["H", "2i", 0.323, 0.6055, 0.0471], ["H", "2i", 0.3572, 0.1932, 0.7765], ["H", "2i", 0.3821, 0.8824, 0.1026], ["H", "2i", 0.3875, 0.8659, 0.4506], ["H", "2i", 0.4353, 0.3759, 0.6348], ["H", "2i", 0.4166, 0.2307, 0.9679], ["O", "2i", 0.026, 0.25, -0.0065], ["O", "2i", 0.3124, 0.7778, 0.9485], ["O", "2i", 0.3938, 0.8298, 0.6197], ["N", "2i", 0.0515, 0.7686, 0.6751], ["Cl", "2i", 0.2811, 0.2739, 0.1794]], "relaxed_in": "r²SCAN+rVV10", "starting_structure": "a measured one from the Crystallography Open Database"}, "ground_state": {"method": "r²SCAN+rVV10", "program": "dft", "energy_above_hull_meV_per_atom": 240, "magnetic_order": "none"}, "notes_on_the_results": {"notes": ["Without the coupling, neither edge is a threefold level that lies clear of the other bands, so no split-off energy is given.", "The remaining notes are on the crystal's structure and ground state.", "Its volume ends 9% smaller than in the measured structure from which it began. The calculation leaves out thermal and zero-point expansion."]}, "run_times": {"this_property": ["r²SCAN single point, 2 runs (58 atoms): 9 s (24 k-points) and 12 s (80 k-points) on 16 vCPUs.", "r²SCAN single point with band energies, 2 runs (58 atoms, 24 k-points): 15 s (bands at 7 k-points) and 17 s (bands at 80 k-points) on 16 vCPUs.", "r²SCAN+SOC single point with band energies (58 atoms, 24 k-points, with a search for the band edges over many further k-points): 20 s on 16 vCPUs (AMD EPYC).", "Together these used 19 vCPU-minutes."]}}